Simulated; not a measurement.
{"formula": "SmN", "space_group": "Fm-3m", "property": "Seebeck coefficient against doping and temperature", "of": {"carriers": "holes"}, "method": {"name": "Boltzmann equation at a constant relaxation time, on r²SCAN's bands with spin–orbit coupling", "program": "VASP 6.6.1 and BoltzTraP2 26.3.1", "known_error": "In our tests on 18 doped crystals with gaps under 1 eV in r²SCAN, it missed 76 measured coefficients by 24 μV/K in the median, and nine in ten by under 100."}, "notes": ["The bands are VASP's, with its own PAW files, since our DFT code can't give spin–orbit coupling with the PAW files that we made to hold 4f in the core. So their gap without the coupling can differ from the ground state's.", "BoltzTraP2 interpolated the bands from 183 k-points that symmetry leaves distinct, and misses further points near the edges by about 1 meV.", "The undoped values hang on the gap, and the coefficient above all on the assumption that electrons and holes have the same relaxation time.", "Each mass is that of one parabolic band with as many holes and the same conductivity or Seebeck coefficient. Those are of the holes alone, and count the undoped crystal's own among them.", "While one sign of carrier conducts, the coefficient depends on how the relaxation time changes with energy, and not on its length. The second set of values has scattering in proportion to the density of states, which in doped crystals missed measurements by more, nearly always falling short, and sometimes had the wrong sign.", "Doping only moves the Fermi level in the static crystal's bands, which is crude at 10²¹ per cm³. Phonon drag and polarons are left out, and whether the crystal can be so doped or so heated isn't calculated.", "The remaining notes are on the crystal's structure and ground state.", "Sm is calculated as trivalent, with its 4f electrons held in the core, so their moment and levels are left out. Its PAW file is pslibrary's, regenerated with an added f projector that was set by agreement with VASP.", "Sm's empty 4f level may really lie below the conduction band, and narrow the gap."], "caution": "Some of these results are doubtful; see the notes after them.", "values": {"net_doping_per_cm3": [1e+18, 1e+19, 1e+20, 1e+21], "seebeck_coefficient_microvolt_per_K": {"300 K": [59, 299, 158, 71], "600 K": [-90, 32, 253, 131], "900 K": [-56, -28, 200, 177]}, "seebeck_coefficient_with_scattering_by_density_of_states_microvolt_per_K": {"300 K": [-199, 185, 73, 25], "600 K": [-184, -171, 82, 53], "900 K": [-146, -147, -91, 71]}, "conductivity_over_relaxation_time_1e18_per_ohm_m_s": {"300 K": [0.14, 0.61, 5.9, 56], "600 K": [2.0, 1.8, 5.9, 55], "900 K": [6.4, 6.2, 7.5, 52]}, "undoped_seebeck_coefficient_microvolt_per_K": {"300 K": -207, "600 K": -100, "900 K": -59}, "undoped_seebeck_coefficient_with_scattering_by_density_of_states_microvolt_per_K": {"300 K": -293, "600 K": -184, "900 K": -145}, "undoped_conductivity_over_relaxation_time_1e18_per_ohm_m_s": {"300 K": 0.16, "600 K": 2.1, "900 K": 6.5}, "undoped_carriers_of_each_sign_per_cm3": {"300 K": 5.9e+17, "600 K": 9e+18, "900 K": 3.2e+19}, "fermi_level_below_the_valence_band_top_eV": {"300 K": [-0.07, -0.01, 0.07, 0.23], "600 K": [-0.11, -0.08, 0.02, 0.21], "900 K": [-0.14, -0.13, -0.04, 0.18]}, "conductivity_mass_in_electron_masses": {"300 K": [0.47, 0.47, 0.48, 0.5], "600 K": [0.49, 0.49, 0.49, 0.52], "900 K": [0.51, 0.51, 0.52, 0.54]}, "seebeck_mass_in_electron_masses": {"300 K": [1.1, 1.1, 1.4, 2.4], "600 K": [1.7, 1.7, 1.9, 2.5], "900 K": [2.2, 2.2, 2.3, 2.6]}, "highest_power_factor_over_relaxation_time_1e10_W_per_m_K2_s": {"300 K": 28, "600 K": 93, "900 K": 160}, "doping_at_that_power_factor_per_cm3": {"300 K": 1e+21, "600 K": 1e+21, "900 K": 1e+21}, "seebeck_coefficient_at_that_power_factor_microvolt_per_K": {"300 K": 71, "600 K": 131, "900 K": 177}, "with_a_coefficient_of_at_least_100_microvolt_per_K": {"highest_power_factor_over_relaxation_time_1e10_W_per_m_K2_s": {"300 K": 22}, "doping_at_that_power_factor_per_cm3": {"300 K": 4e+20}, "seebeck_coefficient_at_that_power_factor_microvolt_per_K": {"300 K": 101}}, "gap_of_these_bands_eV": 0.15}, "structure": {"cell": {"a": 5.054}, "sites": [["Sm", "4a", 0, 0, 0], ["N", "4b", 0.5, 0.5, 0.5]], "relaxed_in": "r²SCAN", "starting_structure": "a measured one from the Crystallography Open Database"}, "ground_state": {"method": "r²SCAN", "program": "our DFT code", "energy_above_hull_meV_per_atom": 0, "magnetic_order_without_4f_moments": "none"}, "notes_on_the_results": {"notes": ["The undoped crystal's own electrons and holes change the coefficient by 10 μV/K or more up to 10¹⁹ per cm³ at 300 K, up to 10²⁰ at 600 K and up to 10²⁰ at 900 K, and the second set's often at heavier doping and lower temperature too. Those values, of which some even have their sign reversed, hang on the gap, and on giving electrons and holes the same relaxation time. r²SCAN usually makes a gap too narrow. In our DFT code and without spin–orbit coupling, HSE06 gives these bands a gap of 0.65 eV.", "The bands have a gap of 0.15 eV, against a gap of 0.20 eV without spin–orbit coupling. The 4f electrons of Sm are held in the core. That leaves out their moments, which would scatter the carriers, and their levels, which may lie in the gap and trap them.", "Within 0.3 eV of their top, the valence bands have maxima at Γ (one valley, shared by 2 bands), at X (3 valleys, 0.07 eV lower), at Γ (one valley, 0.13 eV lower) and at X (3 valleys, 0.22 eV lower). Valleys with a barrier of under 15 meV between them count as one.", "The highest power factor is sought among the dopings of 10¹⁷ to 10²¹ per cm³ that give the coefficient the carriers' own sign, and leave the Fermi level within 0.5 eV of the gap. At 300, 600 and 900 K it is still rising at one of those limits. At 300 K its coefficient is under 100 μV/K in size, so the carriers' own conduction of heat would leave a poor thermoelectric.", "The remaining notes are on the crystal's structure and ground state.", "In r²SCAN, a gap as narrow as this crystal's is often half the real one, or less."]}, "run_times": {"this_property": ["VASP, r²SCAN single point, 2 runs (2 atoms): 8 s (5×5×5 k-mesh, light settings) and 13 s (9×9×9 k-mesh) on 4 vCPUs.", "VASP, r²SCAN single point with band energies (2 atoms, 9×9×9 k-mesh, bands at 149 k-points): 61 s on 4 vCPUs (AMD EPYC).", "VASP, r²SCAN+SOC single point with band energies, 4 runs (2 atoms, 8×8×8 k-mesh): from 88 s (bands at 56 k-points) to 1.9 min (bands at 55 k-points) on 4 vCPUs (AMD EPYC), summing to 6.8 min.", "BoltzTraP2, band interpolation and Boltzmann transport (2 atoms, 4 bands, 183 irreducible k-points): 26 s on 4 vCPUs (AMD EPYC).", "BoltzTraP2, band interpolation and search for valleys (2 atoms, 4 bands, 183 irreducible k-points): 29 s on 4 vCPUs (AMD EPYC).", "Together these used 37 vCPU-minutes."]}}